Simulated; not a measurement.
{"formula": "MgCo2F6", "space_group": "R3", "property": "effective masses", "method": {"name": "r²SCAN+U without spin–orbit coupling or phonons, as the bare bands' conductivity masses, averaged over each edge's carriers at 300 K", "program": "The DFT code and BoltzTraP2 26.3.1"}, "notes": ["A carrier's mass is the harmonic mean over directions.", "The distance to the next band is the least at one k-point, among the states within 0.1 eV of the edge.", "The moments are held in their order, which a real crystal may have lost at 300 K. Another order, even of nearly the same energy, can halve or double a heavy mass.", "Values are capped at 50 mₑ. A heavier mass is only rough, and the interpolation's noise can make it far too light.", "These masses can depend strongly on the U, and with the same U two codes differed by a quarter in one of our tests. Real carriers in such a crystal may hop as small polarons, which are left out.", "The remaining notes are on the crystal's structure and ground state.", "In our tests on five chlorides and bromides, the gap in r²SCAN with a U was up to 1.5 eV too narrow. We have tested no fluoride, whose gap may be several eV too narrow.", "r²SCAN+U can choose the wrong magnetic order, or give one to a crystal that really has none."], "caution": "Some of these results are doubtful; see the notes after them.", "values": {"electron_mass_mₑ": "over 50", "electron_masses_by_direction_mₑ": {"in the ab plane": "over 50", "along c": "over 50"}, "electron_density_of_states_mass_mₑ": 42, "effective_density_of_conduction_states_at_300_K_per_cm3": 6.9e+21, "distance_to_the_next_conduction_band_of_its_spin_eV": 0.46, "hole_mass_mₑ": 47, "hole_masses_by_direction_mₑ": {"in the ab plane": 32, "along c": "over 50"}, "hole_density_of_states_mass_mₑ": 29, "effective_density_of_valence_states_at_300_K_per_cm3": 3.9e+21, "distance_to_the_next_valence_band_of_its_spin_eV": 0.0}, "structure": {"cell": {"a": 5.224, "c": 13.947}, "sites": [["Mg", "3a", 0, 0, 0], ["Co", "3a", 0, 0, 0.3029], ["Co", "3a", 0, 0, 0.5052], ["F", "9b", 0.0275, 0.3444, 0.5808], ["F", "9b", 0.0648, 0.7131, 0.0706]], "relaxed_in": "r²SCAN+U (U = 2.3 eV on Co)", "starting_structure": "a calculated one from the Alexandria database"}, "ground_state": {"method": "r²SCAN+U", "program": "dft", "energy_above_hull_meV_per_atom": 90, "magnetic_order": "antiferromagnetic"}, "notes_on_the_results": {"notes": ["Electrons: 2400 mₑ in the ab plane and 3600 along c, with a harmonic mean of 2700. Their density-of-states mass, with all bands and valleys, is 42.3 mₑ. At the edge's own wavevector, the next band of its spin lies 0.48 eV higher. Among the states within 0.1 eV of the edge, that vertical distance falls to about 0.46 eV.", "Holes: 32.3 mₑ in the ab plane and 560 along c, with a harmonic mean of 47.0. Their density-of-states mass, with all bands and valleys, is 29.1 mₑ. At the edge's own wavevector, the next band of its spin lies 0.13 eV lower. Among the states within 0.1 eV of the edge, that vertical distance falls to zero.", "The magnetic cell is twice as large as the crystal's primitive cell. That folds the bands, so the next band can be the same one, brought from another wavevector."], "on_the_method": {"known_error": "We have no test on magnets or on bands as narrow as its electrons' and holes', whose masses depend strongly on the functional and the U, and whose real carriers often hop as small polarons."}}, "run_times": {"this_property": ["r²SCAN+U single point with band energies, 4 runs (18 atoms, 196 k-points, spin-polarised): from 16 s (bands at 46 k-points) to 76 s (bands at 320 k-points) on 16 vCPUs (AMD EPYC), summing to 3.1 min.", "BoltzTraP2, band interpolation and Boltzmann transport (18 atoms, 12 bands, 60 irreducible k-points): 9 s on 4 vCPUs (AMD EPYC).", "Together these used 50 vCPU-minutes."]}}